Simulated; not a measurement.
{"formula": "SrAl2O4", "space_group": "P2_1", "property": "Seebeck coefficient against doping and temperature", "of": {"carriers": "holes"}, "method": {"name": "Boltzmann equation at a constant relaxation time, on HSE06's bands with spin–orbit coupling, as our own script fitted them to its levels and r²SCAN's", "program": "The DFT code and BoltzTraP2 26.3.1", "known_error": "In our only tests with gaps over 1 eV in r²SCAN, on three oxides and TiCoSb, whose gaps reach 2.2 eV, it fell short of all 14 measured coefficients, typically by a third. Our checks add no k-points between the lines that a note describes, so a value can occasionally be off by several times what they show, above all where many bands cross near an edge, as in a supercell."}, "notes": ["Each mass is that of one parabolic band with as many holes and the same conductivity or Seebeck coefficient.", "The values without an axis are for grains of all orientations side by side. In so low a symmetry the axes are the conductivity's principal ones, which are found anew at each doping and temperature.", "While one sign of carrier conducts, the coefficient depends on how the relaxation time changes with energy, and not on its length. The second set of values has scattering in proportion to the density of states, which in doped crystals missed measurements by more, nearly always falling short, and sometimes had the wrong sign.", "Doping only moves the Fermi level in the static crystal's bands, which is crude at 10²¹ per cm³. Phonon drag and polarons are left out, and whether the crystal can be so doped or so heated isn't calculated.", "The remaining notes are on the crystal's structure and ground state.", "The gap in r²SCAN is typically 20 to 30% too narrow, by our tests."], "caution": "Some of these results are doubtful; see the notes after them.", "values": {"net_doping_per_cm3": [1e+18, 1e+19, 1e+20, 1e+21], "seebeck_coefficient_microvolt_per_K": {"300 K": [687, 489, 293, 116], "600 K": [779, 580, 383, 191], "900 K": [833, 634, 436, 242]}, "seebeck_coefficient_with_scattering_by_density_of_states_microvolt_per_K": {"300 K": [622, 424, 228, 48], "600 K": [719, 521, 323, 131], "900 K": [781, 582, 384, 192]}, "seebeck_coefficient_by_axis_microvolt_per_K": {"best conducting": {"300 K": [684, 486, 289, 107], "600 K": [774, 576, 378, 187], "900 K": [833, 634, 436, 243]}, "second": {"300 K": [694, 496, 301, null], "600 K": [779, 580, null, null], "900 K": [825, 626, 428, 232]}, "third": {"300 K": [682, 484, 289, 120], "600 K": [792, 594, 397, 209], "900 K": [849, 651, 453, 259]}}, "conductivity_over_relaxation_time_1e18_per_ohm_m_s": {"300 K": [0.0044, 0.044, 0.42, 3.2], "600 K": [0.0022, 0.022, 0.21, 1.8], "900 K": [0.0014, 0.014, 0.14, 1.3]}, "conductivity_over_relaxation_time_by_axis_1e18_per_ohm_m_s": {"best conducting": {"300 K": [0.0066, 0.066, 0.64, 4.7], "600 K": [0.0031, 0.031, 0.3, 2.6], "900 K": [0.002, 0.02, 0.2, 1.8]}, "second": {"300 K": [0.0046, 0.045, 0.44, null], "600 K": [0.0023, 0.023, null, null], "900 K": [0.0015, 0.015, 0.15, 1.4]}, "third": {"300 K": [0.0021, 0.021, 0.2, 1.4], "600 K": [0.001, 0.01, 0.1, 0.9], "900 K": [0.00074, 0.0074, 0.074, 0.69]}}, "fermi_level_below_the_valence_band_top_eV": {"300 K": [-0.15, -0.09, -0.03, 0.05], "600 K": [-0.37, -0.25, -0.13, 0.0], "900 K": [-0.61, -0.44, -0.26, -0.07]}, "conductivity_mass_in_electron_masses": {"300 K": [6.4, 6.4, 6.6, 8.9], "600 K": [13, 13, 13, 16], "900 K": [20, 20, 20, 22]}, "seebeck_mass_in_electron_masses": {"300 K": [4.5, 4.5, 4.5, 4.3], "600 K": [4.6, 4.6, 4.5, 4.4], "900 K": [4.6, 4.6, 4.6, 4.6]}, "highest_power_factor_over_relaxation_time_1e10_W_per_m_K2_s": {"300 K": 5.1, "600 K": 6.6, "900 K": 7.6}, "doping_at_that_power_factor_per_cm3": {"300 K": 4e+20, "600 K": 1e+21, "900 K": 1e+21}, "seebeck_coefficient_at_that_power_factor_microvolt_per_K": {"300 K": 177, "600 K": 191, "900 K": 242}, "gap_of_these_bands_eV": 5.95}, "structure": {"cell": {"a": 5.163, "b": 8.809, "c": 8.446, "beta": 93.5}, "sites": [["Sr", "2a", 0.1991, 0, 0.0302], ["Sr", "2a", 0.2515, 0.993, 0.4898], ["Al", "2a", 0.2001, 0.3229, 0.3199], ["Al", "2a", 0.2224, 0.3247, 0.7081], ["Al", "2a", 0.2711, 0.6547, 0.2001], ["Al", "2a", 0.2882, 0.6619, 0.8099], ["O", "2a", 0.0626, 0.1983, 0.8284], ["O", "2a", 0.0977, 0.8275, 0.7941], ["O", "2a", 0.1015, 0.5092, 0.7323], ["O", "2a", 0.1182, 0.275, 0.513], ["O", "2a", 0.344, 0.5027, 0.3283], ["O", "2a", 0.3537, 0.6064, 0.0082], ["O", "2a", 0.4085, 0.1769, 0.2686], ["O", "2a", 0.4367, 0.8218, 0.264]], "relaxed_in": "r²SCAN", "starting_structure": "a measured one from the Crystallography Open Database"}, "ground_state": {"method": "r²SCAN", "program": "dft", "energy_above_hull_meV_per_atom": 0, "magnetic_order": "none"}, "notes_on_the_results": {"notes": ["The holes are so heavy that they may hop rather than move in bands, which the calculation assumes.", "The bands are r²SCAN's, corrected by a fit to HSE06's own levels at 37 k-points. Near the edges the fit misses a point that is left out of it by about 1 meV, on average.", "The bands have a gap of 5.95 eV, against a gap of 4.92 eV in r²SCAN with spin–orbit coupling.", "Within 0.3 eV of their top, the valence bands have maxima at the zone-boundary point k = (0.5, 0, 0) (one valley), at the zone-boundary point k = (0.5, 0.5, 0) (one valley, 0.10 eV lower), at Γ (one valley, 0.11 eV lower), at a point near k = (0.47, 0.31, 0.33) (one valley, 0.19 eV lower) and further off at other points. Here k is in the reciprocal axes of the conventional cell. Valleys with a barrier of under 15 meV between them count as one. Where two bands cross, the interpolation can make the crossing look like a valley.", "The sums count the calculated bands' states within 1.2 eV of the band edges, with BoltzTraP2's limit on the Fermi function's argument (fd._FD_XMAX) set to 60. For the second set, our script finds the mean squared velocity at each energy in bins of 0.005 meV, on up to eight randomly shifted k-meshes.", "BoltzTraP2 interpolated the bands from 380 k-points that symmetry leaves distinct, and misses further points near the edges by about 1 meV. The crystal's lattice planes lie up to 8.8 Å apart, so each k-point near a band edge was put on a line of 12 across the zone, at right angles to those planes. As a check, the sums were repeated with lines of half as many, and with a Fourier series that is smoother from one line to the next, each time with other random shifts. That changes the given tables of Seebeck coefficients and conductivities by 5% or less, with a coefficient's size taken as at least 86 μV/K and at most 500. Any that it changes by over 5%, or doesn't give, is null, as is an axis's coefficient wherever its conductivity is. So is any mass or power factor that rests on one, or itself changes by over 10%, or whose best doping isn't settled.", "The highest power factor is sought among the dopings of 10¹⁷ to 10²¹ per cm³ that give the coefficient the carriers' own sign, and leave the Fermi level within 0.5 eV of the gap. At 600 and 900 K it is still rising at one of those limits."]}, "run_times": {"this_property": ["r²SCAN+SOC single point with band energies, 7 runs (28 atoms, 24 k-points): from 88 s (bands at 7 k-points) to 12 min (bands at 87 k-points) on 16 vCPUs, summing to 38 min.", "Gaussian-process model of a hybrid's correction to the bands, 3 runs: 1 to 2 s each on 4 vCPUs (AMD EPYC), summing to 4 s.", "HSE06+SOC single point with band energies, 3 runs (28 atoms, 12 k-points, light settings): from 11 min (bands at 9 k-points) to 16 min (bands at 12 k-points) on 32 vCPUs (AMD EPYC), summing to 40 min.", "BoltzTraP2, band interpolation and Boltzmann transport, 3 runs (28 atoms, 42 bands): from 38 s to 68 s (both of those: 380 irreducible k-points) on 4 vCPUs (AMD EPYC), summing to 2.6 min.", "BoltzTraP2, band interpolation and search for valleys (28 atoms, 42 bands, 124 irreducible k-points): 3 s on 4 vCPUs (AMD EPYC).", "Together these used 32 vCPU-hours."]}}